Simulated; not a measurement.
{"property": "binding of a point defect to a dislocation", "host": "Ge", "host_structure": "diamond-cubic", "dislocation": "90° Shockley partial", "burgers_vector": "1/6⟨112⟩, 2.32 Å long", "line": "⟨110⟩", "glide_plane": "{111}", "form": "glide set, with the double-period reconstruction", "defect": "interstitial Na", "series": ["Interstitials at the 90° Shockley partial (double period) in Ge, by defect", "Interstitial Na at the dislocations of Ge, by dislocation", "Interstitial Na at the 90° Shockley partial (double period) in diamond-cubic elements, by host"], "definition": "The defect's energy in the perfect crystal less that at its best place found at the core, each over the same cell without it, so that a positive value means attraction. The defect is defined by the atoms added and removed, and may take any shape. The main value has the Fermi level at the middle of each method's own gap, and on each side the charge that HSE06 makes stable there, among those found. The cores' own bands keep their filling.", "cell": "A periodic cell of 576 atoms, 16.1 Å long along the line, has two straight dislocations of opposite sign, joined by a ribbon of intrinsic stacking fault. Each lies 20 Å from the nearest other, and the cell was strained to cancel its mean stress, except along the line. One dislocation takes the defect.", "method": "Plane-wave PAW DFT in our DFT code, at 0 K, with no vibrations or spin–orbit coupling. Every run has a cutoff of 330 eV (the middle of its fade, and below the program's default for many elements), with our DFT code's larger frozen core for Ge, and Gaussian smearing of 0.01 eV. r²SCAN relaxed the structures, at its own lattice. The values in HSE06 and a dielectric-dependent r²SCAN hybrid (5.6% exact exchange, which is 1/ε∞ in r²SCAN) are single points on those. Each supercell's energy follows our DFT code's search for lower electronic states, magnetic ones included. The reference is a perfect supercell of 576 atoms with the same length along the line. Forces are under 0.02 eV/Å, at the k-point (¼, ¼, ¼). Charged cells have Kumagai and Oba's correction, with r²SCAN's static permittivity (a mean of 17.7), and the two cells are aligned by the potential at the atoms farthest from the cores. A charge counts only where our own test finds its carriers bound to the defect, and not spread through the cell or along a core. A carrier that only a hybrid's own relaxation would trap is missed.", "search": "At the core the learned potential PET-MAD made 96 relaxations, from unlike hollows and other places and from random leaps. At each charge of the main search another learned potential relaxed 76 starts. In 56 more in all, the interstitial had changed places with a near atom. DFT relaxed 8 structures: the lowest of those, and at other charges its own lowest. The perfect crystal was searched likewise, with 2 in DFT.", "known_errors": "This kind of calculation missed its small check against measurements. In Si, r²SCAN binds neutral O 44% and neutral B 90% more strongly than measured, and neutral Au 53% more weakly, though measurements average over sites. A weaker check of sites, mostly against images of nitride alloys, passed with 9 of 10: in eight cases in GaN, AlN and diamond (four from one experiment) r²SCAN puts the solute on the observed side of the core, as its size alone would, and in GaN it picks the dislocation that gathers more Al, but not the one that gathers more Mg. Binding energies in other hosts, and the charge levels, are unchecked. In 15 repeats, a cell with 1.8 times the atoms changed r²SCAN's binding by 0.025 eV (3%) on average, and by up to 0.08 eV (20%) for a charged dopant in GaAs. In 5, a longer line changed it by 0.016 eV (1%) on average. In 29 random cases, two searches from different seeds, one twice as wide and neither with exchanges of atoms, gave main values within 0.05 eV in 25. For a vacancy and an interstitial in SiC they differed by 0.6 and 0.7 eV (19 and 66%). In 6 cases the energy at some charge differed by over 0.1 eV, so the other charges and the levels are less sure. On 67 bindings in 14 semiconductors, r²SCAN in VASP differed by 0.024 eV (2%) on average, and at most by 0.18 eV (43%), for Cu in InP. That leaves out five in which VASP ended in another spin state, and those in which it gave no value. In 58 tests of r²SCAN, PBEsol and RPBE on small cells, these settings gave forces within 0.5% of those at 600 eV with the default cores.", "doubts": ["Some of these results are doubtful; see the notes after them."], "charge": {"at_the_core": 1, "in_the_perfect_crystal": 1}, "binding_energy_eV": {"r²SCAN": 1.04, "HSE06": 1.04, "dielectric-dependent r²SCAN hybrid": 1.04}, "agreement": "All find attraction. They span 0.00 eV, or 0% of their mean size.", "by_charge": {"+3": {"r²SCAN at the core": "leaves holes in a band", "r²SCAN in the perfect crystal": "not calculated"}, "+1": {"r²SCAN at the core": "11 Ge at 2.80–3.46 Å, 0.0 μB", "r²SCAN in the perfect crystal": "10 Ge at 2.61–2.90 Å, 0.0 μB", "binding_eV": {"r²SCAN": 1.04, "HSE06": 1.04}}, "0": {"r²SCAN at the core": "leaves electrons in a band", "r²SCAN in the perfect crystal": "leaves electrons in a band"}, "−1": {"r²SCAN at the core": "leaves electrons in a band", "r²SCAN in the perfect crystal": "not calculated"}}, "charge_levels": {"about": "Transitions between the charges that count, in eV above the perfect crystal's valence edge, so with no shallow, hydrogen-like ones. HSE06 has only the charges that r²SCAN makes stable in or near its gap, at the core or in the crystal. The core's are given only within the window in which the clean core stays neutral, as judged by the clean array's bands and by opening a bond to trap two carriers.", "r²SCAN": {"crystal's_gap": 0.34, "in_the_perfect_crystal": "none found", "window": [0.02, 0.24], "at_the_core": "none found", "binding_eV_with_the_Fermi_level_at_the_window's_ends": [1.04, 1.04]}, "HSE06": {"crystal's_gap": 0.77, "in_the_perfect_crystal": "none found", "window": [0.04, 0.61], "at_the_core": "none found", "binding_eV_with_the_Fermi_level_at_the_window's_ends": [1.04, 1.04]}}, "by_place": {"about": "r²SCAN's binding at each unlike place that it relaxed, with the charge +1 there and in the perfect crystal.", "columns": ["x from the core's middle (Å)", "y", "the clean site's volume (% over the crystal's)", "nearest atoms", "binding (eV)"], "rows": [[1.5, 1.2, 3.8, "11 Ge at 2.80–3.46 Å", 1.04], [-1.3, 0.8, 3.5, "10 Ge at 2.71–3.38 Å", 0.88], [1.9, -1.4, 0.7, "9 Ge at 2.68–3.30 Å", 0.74], [5.1, 1.6, 2.4, "12 Ge at 2.67–3.30 Å", 0.54]]}, "structures_in_r²SCAN": {"about": "Of the main states. Atoms are given in Å from the guest, with z along the line, and at the core y normal to {111}. The crystal's nearest neighbours are 2.46 Å apart. An interstitial's clean site is the six nearest atoms of the clean cell. A Löwdin charge depends on its basis, and suits only a comparison of the two places.", "clean_core": {"period_ang": 8.03, "in_8.03_ang_of_line": {"rings_of_3_4_5_or_7_atoms": {"5": 4, "7": 8}, "atoms_without_their_four_usual_neighbours": {}}, "shortest_and_longest_bonds_ang": {"Ge–Ge": [2.4, 2.58]}, "least_and_greatest_bond_angle_deg": [94, 134]}, "at_the_core": {"ang_from_the_core's_middle": 1.9, "side": "away from the extra half-plane (stretched)", "clean_site's_Voronoi_volume_percent_over_the_crystal's": 3.8, "electron's_potential_energy_at_the_clean_site_over_the_far_atoms'_eV": -0.04, "nearest_atoms": "11 Ge at 2.80–3.46 Å", "host_atoms_that_moved_over_0.3_bonds": 0, "Lowdin_charge_e": 0.76, "moment_added_to_the_cell_muB": 0.0, "charge_correction_eV": 0.05, "atoms": ["Na 0.00 0.00 0.00", "Ge 2.66 -0.89 0.02", "Ge -2.25 -0.89 -1.48", "Ge 2.34 1.64 0.14", "Ge -1.61 1.57 -1.78", "Ge -0.67 -0.88 2.66", "Ge -2.08 -1.91 0.90", "Ge -1.26 1.58 2.34", "Ge 0.94 2.32 -1.86", "Ge 1.66 -1.69 2.13", "Ge 1.58 -1.86 -2.10", "Ge 1.09 2.44 2.20", "Ge -2.65 2.35 0.32", "Ge -0.77 -1.87 -3.15"]}, "in_the_perfect_crystal": {"nearest_atoms": "10 Ge at 2.61–2.90 Å", "host_atoms_that_moved_over_0.3_bonds": 0, "Lowdin_charge_e": 0.76, "moment_added_to_the_cell_muB": 0.0, "charge_correction_eV": 0.05, "atoms": ["Na 0.00 0.00 0.00", "Ge 1.23 -0.87 2.13", "Ge 1.23 -0.87 -2.13", "Ge -2.46 -0.87 0.00", "Ge 0.00 2.61 0.00", "Ge -2.36 1.67 0.00", "Ge 1.18 1.67 2.05", "Ge 1.18 1.67 -2.05", "Ge -1.18 -1.67 -2.05", "Ge -1.18 -1.67 2.05", "Ge 2.37 -1.67 0.00"]}}, "notes_on_the_results": {"doubts": ["Our DFT code warned of gap_may_close in HSE06 and the dielectric-dependent r²SCAN hybrid."]}, "run_times": ["r²SCAN relaxation of the host alone in the dipole's cell, with a search for lower electronic states, in our DFT code (576 atoms): 376 s on 32 vCPUs (AMD EPYC).", "a search of a defect's sites and shapes, with the learned potential PET-MAD, 2 runs (576 atoms): 169 to 276 s each on 16 vCPUs (Intel Xeon).", "r²SCAN relaxation of the defect in the dipole's cell, with a search for lower electronic states, in our DFT code, 8 runs (577 atoms): 29 to 65 s each on one H100.", "relaxations with a learned potential, and not DFT, 10 runs (577 atoms): 6 to 19 s each on one shared H100.", "HSE06 single point of the defect in the dipole's cell, with a search for lower electronic states, in our DFT code (577 atoms): 51 s on one H100.", "HSE06 single point of the host alone in the dipole's cell, with a search for lower electronic states, in our DFT code (576 atoms): 48 s on one H200.", "r²SCAN relaxation of carriers that the clean core traps, in the dipole's cell, with a search for lower electronic states, in our DFT code, 2 runs (576 atoms): 417 to 443 s each on 32 vCPUs (AMD EPYC).", "dielectric-dependent r²SCAN hybrid single point of the defect in the dipole's cell, with a search for lower electronic states, in our DFT code (577 atoms): 69 s on one H100.", "dielectric-dependent r²SCAN hybrid single point of the host alone in the dipole's cell, with a search for lower electronic states, in our DFT code (576 atoms): 61 s on one H200.", "r²SCAN relaxation of the host alone in the perfect supercell, with a search for lower electronic states, in our DFT code (576 atoms): 359 s on 32 vCPUs (AMD EPYC).", "r²SCAN relaxation of the defect in the perfect supercell, with a search for lower electronic states, in our DFT code, 2 runs (577 atoms): 27 to 53 s each on one H100.", "HSE06 single point of the defect in the perfect supercell, with a search for lower electronic states, in our DFT code (577 atoms): 50 s on one H100.", "HSE06 single point of the host alone in the perfect supercell, with a search for lower electronic states, in our DFT code (576 atoms): 46 s on one H200.", "dielectric-dependent r²SCAN hybrid single point of the defect in the perfect supercell, with a search for lower electronic states, in our DFT code (577 atoms): 63 s on one H100.", "dielectric-dependent r²SCAN hybrid single point of the host alone in the perfect supercell, with a search for lower electronic states, in our DFT code (576 atoms): 62 s on one H200."]}